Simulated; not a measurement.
{"material": "TiAl₂ on 4H-SiC(0001)", "family": "contacts to silicon carbide", "design": {"semiconductor": "4H-SiC", "face": "(0001)", "contact": "TiAl2"}, "name": "TiAl₂ on 4H-SiC(0001)", "semiconductor": "4H-SiC", "semiconductor_face": "(0001)", "contact": "TiAl2", "contact_structure": "relaxed from COD 1528043", "contact_space_group": "Cmmm", "spin": "none, so any magnetic order is left out", "terminating_element": null, "segregated_element": null, "method": "Periodic cells of alternating semiconductor and contact, each with two interfaces and its own orientation of the contact, which takes the strain. The learned potential PET-MAD chose each cell's endings and arrangement. Our DFT code then relaxed all but the semiconductor's middle in r²SCAN (PAW, 480 eV). A barrier joins r²SCAN's Fermi level to the bulk's HSE06 band edges through the electrostatic potential in that middle, with spin–orbit coupling in the valence edge. It is the named face's, and the interface energy is the mean of that face's and the opposite one's. The interface energy is against the bulk semiconductor and the strained contact, whose strain energy is the learned potential's, at the chemical potentials given, which are in the middle of any range that is left free, and against the pure element for any added atoms. That with no reservoir has each cell at the potentials that favour it least, of those that the two crystals allow. A relaxation has settled once its forces are under 0.12 eV/Å and the next step promises under 0.03 eV, or once they are under 0.35 eV/Å and two steps have gained under 0.03 eV.", "check_against_measurements": {"summary": "This method failed its comparison with measurements on such contacts. Against 8 published barriers of cleanly laid or reacted contacts on bare 6H-SiC, it was 0.39 eV off (root mean square), and 0.18 eV too high on average. Seven more, on oxygen-covered 3C-SiC, were 0.71 eV too low. Over all 15, the difference between two contacts was 0.51 eV off, which is worse than the 0.41 eV of predicting none, and had the right sign in only 12 of 23 pairs that differ by 0.2 eV or more. Most compounds, and interface energies, are unchecked. The calculated gaps are 0.11 to 0.14 eV under the measured ones in Hara's thesis (Kyoto University). So these values are this method's, and aren't known to be a real contact's.", "properties": {}}, "notes": ["on this polar face the barrier is rough, as the potential's slope in the semiconductor's middle is followed in a straight line to the face", "every interface is clean and at 0 K; the search lets the outer 3 to 4 Å of each crystal mix, which for a reactive metal can take up most or all of the contact, as that may be only 11 Å thick", "the search is short and can miss the lowest arrangement, and the barriers have no image lowering or band bending", "the k-mesh is shifted to leave out the zone's centre, so states at a band's very edge aren't sampled; a negative barrier means that the Fermi level lies in the band, and its size is rough", "VASP supplied the band edges' small steps from the k-mesh to the true extrema, and the spin–orbit shift", "the search could add or remove outer atoms, so the element that meets the contact needn't be the one that usually ends this face"], "electron_barrier_eV": 0.88, "hole_barrier_eV": 2.25, "hse06_band_gap_eV": 3.14, "interface_energy_J_per_m2": 1.61, "interface_energy_with_no_reservoir_J_per_m2": 1.82, "values_are": "means over the cells", "cells_without_a_result": 0, "barrier_standard_error_eV": 0.19, "barrier_standard_error_is": "from the 0.27 eV by which such a contact's cells usually scatter", "chemical_potentials_against_the_elements_eV": {"Si": -0.36, "C": -0.36, "Ti": -0.71, "Al": -0.36}, "cells": [{"contact_face": "(010)", "contact_strains_percent": [-0.7, -4.9], "area_angstrom2": 73.7, "formula": "C75Al51Si72Ti29", "electron_barrier_eV": 0.97, "hole_barrier_eV": 2.17, "interface_energy_J_per_m2": 1.58, "rough_electron_barrier_at_the_opposite_face_eV": 1.24, "k_mesh": [6, 2, 1], "largest_force_eV_per_angstrom": 0.037, "relaxation_settled": true, "thickest_mixed_layer_angstrom": 0.0, "contact_atoms": 80, "contact_atoms_over_3.6_angstrom_from_the_semiconductors": 57, "structure_from_the_learned_potential": {"lattice_angstrom": [[0.0, 5.327, 0.0], [-13.841, -2.664, 0.0], [1.494, 2.467, 36.751]], "species": ["Ti", "Ti", "Al", "Al", "Ti", "Ti", "Ti", "Al", "Al", "Al", "Al", "Al", "Al", "Al", "Al", "Al", "Ti", "Ti", "Ti", "Ti", "C", "C", "C", "C", "C", "C", "C", "C", "C", "Si", "Si", "Si", "Si", "Si", "Si", "Si", "Si", "Si", "C", "C", "C", "C", "C", "C", "C", "C", "C", "Si", "Si", "Si", "Si", "Si", "Si", "Si", "Si", "Si", "C", "C", "C", "C", "C", "C", "C", "C", "C", "Si", "Si", "Si", "Si", "Si", "Si", "Si", "Si", "Si", "C", "C", "C", "C", "C", "C", "C", "C", "C", "Si", "Si", "Si", "Si", "Si", "Si", "Si", "Si", "Si", "C", "C", "C", "C", "C", "C", "C", "C", "C", "Si", "Si", "Si", "Si", "Si", "Si", "Si", "Si", "Si", "C", "C", "C", "C", "C", "C", "C", "C", "C", "Si", "Si", "Si", "Si", "Si", "Si", "Si", "Si", "Si", "C", "C", "C", "C", "C", "C", "C", "C", "C", "Si", "Si", "Si", "Si", "Si", "Si", "Si", "Si", "Si", "C", "C", "C", "C", "C", "C", "C", "C", "C", "Si", "Si", "Si", "Si", "Si", "Si", "Si", "Si", "Si", "C", "C", "C", "Ti", "Ti", "Ti", "Ti", "Ti", "Al", "Al", "Al", "Al", "Al", "Al", "Ti", "Al", "Al", "Ti", "Al", "Al", "Ti", "Ti", "Ti", "Al", "Al", "Al", "Al", "Al", "Al", "Al", "Al", "Al", "Al", "Ti", "Ti", "Ti", "Ti", "Ti", "Al", "Al", "Al", "Al", "Al", "Al", "Al", "Al", "Al", "Al", "Ti", "Ti", "Ti", "Ti", "Ti", "Al", "Al", "Al", "Al", "Al", "Al", "Al", "Al", "Al", "Al"], "cartesian_positions_angstrom": [[-2.513, 1.74, -14.388], [-5.178, -0.924, -14.385], [-2.42, 4.453, -14.266], [-5.272, 1.788, -14.267], [-13.54, 1.841, -14.315], [-7.992, 1.841, -14.312], [-10.769, -0.819, -14.284], [-7.947, -0.896, -14.104], [-13.591, -0.896, -14.106], [-10.766, 1.93, -14.085], [-3.887, 0.242, -12.393], [-3.805, 2.906, -12.397], [-1.1, 3.238, -12.361], [-6.594, 0.577, -12.361], [-9.371, 0.507, -12.351], [-12.163, 0.507, -12.352], [-6.384, 3.327, -12.031], [-1.305, 0.66, -12.032], [-12.266, -2.075, -11.983], [-9.267, 3.252, -11.983], [-3.065, 0.026, -10.453], [-4.628, 2.689, -10.454], [-1.51, 2.607, -10.416], [-6.182, -0.057, -10.417], [-10.768, 2.668, -10.392], [-13.813, -2.648, -10.398], [-7.723, 2.68, -10.399], [-12.293, -0.064, -10.378], [-9.241, -0.064, -10.379], [-1.52, 4.403, -9.799], [-6.174, 1.739, -9.8], [-4.599, -0.878, -9.787], [-3.093, 1.786, -9.787], [-9.243, 1.723, -9.761], [-12.293, 1.723, -9.761], [-10.767, -0.9, -9.712], [-13.825, -0.89, -9.712], [-7.709, -0.89, -9.712], [-1.54, 4.44, -7.903], [-6.152, 1.776, -7.904], [-4.611, -0.882, -7.899], [-3.081, 1.782, -7.9], [-12.303, 1.769, -7.873], [-9.229, 1.77, -7.873], [-10.767, -0.894, -7.84], [-13.841, -0.889, -7.844], [-7.691, -0.889, -7.845], [-3.076, 3.555, -7.254], [-4.614, 0.891, -7.255], [-6.146, 3.55, -7.249], [-1.545, 0.887, -7.249], [-7.688, 0.89, -7.237], [-13.844, 0.89, -7.237], [-10.766, 0.884, -7.227], [-9.228, 3.544, -7.224], [-12.304, -1.784, -7.224], [-1.544, 0.886, -5.357], [-12.305, -1.78, -5.341], [-13.844, 0.89, -5.349], [-9.226, -1.78, -5.341], [-10.765, 0.887, -5.342], [-6.146, 3.549, -5.357], [-7.686, 0.89, -5.349], [-3.075, 3.552, -5.361], [-4.614, 0.888, -5.361], [-13.845, -0.889, -4.724], [-10.765, -0.89, -4.718], [-12.304, 1.774, -4.717], [-7.686, -0.889, -4.724], [-9.226, 1.774, -4.717], [-4.612, 4.44, -4.726], [-6.149, 1.776, -4.723], [-1.54, 4.44, -4.723], [-3.078, 1.776, -4.726], [-13.841, -0.888, -2.836], [-10.765, -0.888, -2.836], [-12.303, 1.776, -2.836], [-7.69, -0.888, -2.836], [-9.227, 1.776, -2.836], [-4.614, 4.44, -2.836], [-6.152, 1.776, -2.836], [-1.538, 4.44, -2.836], [-3.076, 1.776, -2.836], [-12.303, 0.0, -2.205], [-9.227, 0.0, -2.205], [-10.765, 2.664, -2.205], [-6.152, 0.0, -2.205], [-7.69, 2.664, -2.205], [-3.076, 0.0, -2.205], [-4.614, 2.664, -2.205], [0.0, 0.0, -2.205], [-1.538, 2.664, -2.205], [-12.303, 0.0, -0.312], [-9.227, 0.0, -0.312], [-10.765, 2.664, -0.312], [-6.152, 0.0, -0.312], [-7.69, 2.664, -0.312], [-3.076, 0.0, -0.312], [-4.614, 2.664, -0.312], [0.0, 0.0, -0.312], [-1.538, 2.664, -0.312], [-13.841, -0.888, 0.312], [-10.765, -0.888, 0.312], [-12.303, 1.776, 0.312], [-7.69, -0.888, 0.312], [-9.227, 1.776, 0.312], [-4.614, 4.44, 0.312], [-6.152, 1.776, 0.312], [-1.538, 4.44, 0.312], [-3.076, 1.776, 0.312], [-13.841, -0.888, 2.199], [-10.765, -0.888, 2.199], [-12.303, 1.776, 2.199], [-7.69, -0.888, 2.199], [-9.227, 1.776, 2.199], [-4.614, 4.44, 2.199], [-6.152, 1.776, 2.199], [-1.538, 4.44, 2.199], [-3.076, 1.776, 2.199], [-1.538, 0.888, 2.83], [-12.303, -1.776, 2.83], [-13.841, 0.888, 2.83], [-9.227, -1.776, 2.83], [-10.765, 0.888, 2.83], [-6.152, 3.552, 2.83], [-7.69, 0.888, 2.83], [-3.076, 3.552, 2.83], [-4.614, 0.888, 2.83], [-1.548, 0.884, 4.762], [-12.297, -1.763, 4.74], [-13.846, 0.896, 4.736], [-9.239, -1.779, 4.739], [-10.762, 0.885, 4.746], [-6.14, 3.546, 4.697], [-7.707, 0.888, 4.714], [-3.053, 3.547, 4.753], [-4.608, 0.894, 4.718], [-13.844, -0.88, 5.343], [-10.764, -0.881, 5.395], [-12.302, 1.782, 5.33], [-7.68, -0.897, 5.296], [-9.234, 1.779, 5.364], [-4.604, 4.443, 5.304], [-6.166, 1.767, 5.304], [-1.524, 4.442, 5.403], [-3.088, 1.775, 5.385], [-4.593, 4.443, 7.157], [-6.187, 1.754, 7.165], [-7.642, -0.911, 7.144], [-12.299, 1.794, 7.198], [-13.846, -0.87, 7.22], [-9.232, 1.784, 7.296], [-3.129, 1.786, 7.337], [-1.497, 4.459, 7.373], [-10.732, -0.864, 7.371], [-6.123, -0.008, 7.813], [-4.74, 2.712, 7.804], [-12.333, 0.059, 7.865], [-7.672, 2.678, 7.846], [-10.79, 2.642, 7.902], [-1.537, 2.631, 7.905], [-3.114, -0.033, 7.896], [-9.078, 0.004, 7.887], [-13.739, -2.598, 7.908], [-8.121, 0.261, 9.57], [-5.073, 2.82, 9.628], [-13.468, -2.508, 9.808], [-1.394, 4.393, 9.89], [-3.374, 1.751, 9.907], [-11.762, -1.249, 10.002], [-9.23, 1.834, 9.97], [-6.742, -1.261, 10.083], [-12.08, 1.381, 10.22], [-6.427, 1.392, 10.258], [-0.771, 1.753, 10.32], [-4.008, 4.413, 10.36], [-9.277, -0.935, 10.627], [-5.119, 2.876, 12.177], [-13.429, -2.442, 12.322], [-2.376, 0.326, 12.178], [-10.68, 2.924, 12.269], [-2.341, 2.987, 12.352], [-7.871, 0.313, 12.333], [-13.397, 0.234, 12.267], [-10.694, 0.299, 12.473], [-7.859, 2.95, 12.477], [-5.171, 0.229, 12.501], [-9.286, -1.05, 14.379], [-6.499, 1.603, 14.394], [-0.974, 1.595, 14.31], [-12.054, 1.611, 14.356], [-3.739, 4.264, 14.335], [-12.056, -1.065, 14.347], [-9.282, 1.617, 14.377], [-3.728, 1.607, 14.322], [-0.979, 4.266, 14.303], [-6.508, -1.074, 14.394], [-10.669, 0.278, 16.285], [-7.898, 2.936, 16.301], [-2.352, 2.93, 16.244], [-13.433, -2.403, 16.252], [-5.11, 0.268, 16.28], [-10.663, 2.944, 16.478], [-7.895, 0.275, 16.483], [-2.353, 0.264, 16.439], [-13.429, 0.265, 16.445], [-5.121, 2.93, 16.47], [-9.279, -1.04, 18.403], [-6.515, 1.603, 18.384], [-0.963, 1.591, 18.35], [-12.039, 1.606, 18.373], [-3.74, 4.255, 18.36], [-12.029, -1.06, 18.566], [-9.277, 1.631, 18.594], [-3.747, 1.589, 18.548], [-0.962, 4.256, 18.54], [-6.52, -1.066, 18.576], [-10.659, 2.962, 20.525], [-7.89, 0.3, 20.504], [-2.348, 0.235, 20.424], [-13.416, 0.27, 20.448], [-5.139, 2.926, 20.478], [-13.405, -2.402, 20.482], [-10.66, 0.3, 20.513], [-5.133, 0.269, 20.464], [-2.356, 2.896, 20.434], [-7.889, 2.959, 20.542]]}, "structure_relaxed_in_r2scan": {"lattice_angstrom": [[0.0, 5.327, 0.0], [-13.841, -2.664, 0.0], [1.644, 2.474, 36.832]], "species": ["Ti", "Ti", "Al", "Al", "Ti", "Ti", "Ti", "Al", "Al", "Al", "Al", "Al", "Al", "Al", "Al", "Al", "Ti", "Ti", "Ti", "Ti", "C", "C", "C", "C", "C", "C", "C", "C", "C", "Si", "Si", "Si", "Si", "Si", "Si", "Si", "Si", "Si", "C", "C", "C", "C", "C", "C", "C", "C", "C", "Si", "Si", "Si", "Si", "Si", "Si", "Si", "Si", "Si", "C", "C", "C", "C", "C", "C", "C", "C", "C", "Si", "Si", "Si", "Si", "Si", "Si", "Si", "Si", "Si", "C", "C", "C", "C", "C", "C", "C", "C", "C", "Si", "Si", "Si", "Si", "Si", "Si", "Si", "Si", "Si", "C", "C", "C", "C", "C", "C", "C", "C", "C", "Si", "Si", "Si", "Si", "Si", "Si", "Si", "Si", "Si", "C", "C", "C", "C", "C", "C", "C", "C", "C", "Si", "Si", "Si", "Si", "Si", "Si", "Si", "Si", "Si", "C", "C", "C", "C", "C", "C", "C", "C", "C", "Si", "Si", "Si", "Si", "Si", "Si", "Si", "Si", "Si", "C", "C", "C", "C", "C", "C", "C", "C", "C", "Si", "Si", "Si", "Si", "Si", "Si", "Si", "Si", "Si", "C", "C", "C", "Ti", "Ti", "Ti", "Ti", "Ti", "Al", "Al", "Al", "Al", "Al", "Al", "Ti", "Al", "Al", "Ti", "Al", "Al", "Ti", "Ti", "Ti", "Al", "Al", "Al", "Al", "Al", "Al", "Al", "Al", "Al", "Al", "Ti", "Ti", "Ti", "Ti", "Ti", "Al", "Al", "Al", "Al", "Al", "Al", "Al", "Al", "Al", "Al", "Ti", "Ti", "Ti", "Ti", "Ti", "Al", "Al", "Al", "Al", "Al", "Al", "Al", "Al", "Al", "Al"], "cartesian_positions_angstrom": [[-2.489, 1.737, -14.399], [-5.183, -0.937, -14.398], [-2.402, 4.445, -14.249], [-5.273, 1.774, -14.248], [-13.518, 1.849, -14.346], [-8.0, 1.855, -14.338], [-10.766, -0.822, -14.317], [-7.958, -0.893, -14.103], [-13.566, -0.901, -14.103], [-10.764, 1.929, -14.09], [-3.86, 0.229, -12.389], [-3.82, 2.894, -12.386], [-1.08, 3.222, -12.356], [-6.597, 0.55, -12.356], [-9.356, 0.512, -12.35], [-12.161, 0.5, -12.346], [-6.425, 3.297, -12.057], [-1.271, 0.645, -12.057], [-12.286, -2.078, -11.962], [-9.245, 3.266, -11.963], [-3.075, 0.025, -10.44], [-4.612, 2.688, -10.441], [-1.51, 2.622, -10.413], [-6.176, -0.044, -10.411], [-10.765, 2.661, -10.36], [-13.82, -2.664, -10.374], [-7.713, 2.664, -10.372], [-12.285, -0.055, -10.374], [-9.244, -0.053, -10.377], [-1.522, 4.41, -9.8], [-6.166, 1.745, -9.803], [-4.599, -0.88, -9.788], [-3.089, 1.785, -9.788], [-9.244, 1.73, -9.762], [-12.287, 1.728, -9.762], [-10.765, -0.905, -9.716], [-13.823, -0.893, -9.735], [-7.705, -0.892, -9.736], [-1.543, 4.44, -7.896], [-6.147, 1.777, -7.897], [-4.611, -0.878, -7.891], [-3.076, 1.785, -7.891], [-12.303, 1.77, -7.867], [-9.227, 1.769, -7.866], [-10.765, -0.891, -7.837], [-13.838, -0.887, -7.852], [-7.692, -0.887, -7.853], [-3.078, 3.557, -7.257], [-4.612, 0.894, -7.258], [-6.147, 3.553, -7.256], [-1.541, 0.888, -7.255], [-7.685, 0.891, -7.243], [-13.844, 0.891, -7.243], [-10.765, 0.887, -7.229], [-9.226, 3.545, -7.232], [-12.304, -1.782, -7.232], [-1.542, 0.887, -5.355], [-12.305, -1.779, -5.34], [-13.845, 0.89, -5.347], [-9.226, -1.778, -5.34], [-10.765, 0.889, -5.338], [-6.147, 3.55, -5.355], [-7.686, 0.89, -5.347], [-3.076, 3.553, -5.356], [-4.613, 0.889, -5.357], [-13.844, -0.888, -4.727], [-10.765, -0.889, -4.722], [-12.305, 1.775, -4.721], [-7.686, -0.888, -4.727], [-9.225, 1.776, -4.721], [-4.612, 4.44, -4.73], [-6.149, 1.777, -4.727], [-1.54, 4.441, -4.727], [-3.077, 1.777, -4.73], [-13.841, -0.888, -2.836], [-10.765, -0.888, -2.836], [-12.303, 1.776, -2.836], [-7.69, -0.888, -2.836], [-9.227, 1.776, -2.836], [-4.614, 4.44, -2.836], [-6.152, 1.776, -2.836], [-1.538, 4.44, -2.836], [-3.076, 1.776, -2.836], [-12.303, 0.0, -2.205], [-9.227, 0.0, -2.205], [-10.765, 2.664, -2.205], [-6.152, 0.0, -2.205], [-7.69, 2.664, -2.205], [-3.076, 0.0, -2.205], [-4.614, 2.664, -2.205], [0.0, 0.0, -2.205], [-1.538, 2.664, -2.205], [-12.303, 0.0, -0.312], [-9.227, 0.0, -0.312], [-10.765, 2.664, -0.312], [-6.152, 0.0, -0.312], [-7.69, 2.664, -0.312], [-3.076, 0.0, -0.312], [-4.614, 2.664, -0.312], [0.0, 0.0, -0.312], [-1.538, 2.664, -0.312], [-13.841, -0.888, 0.312], [-10.765, -0.888, 0.312], [-12.303, 1.776, 0.312], [-7.69, -0.888, 0.312], [-9.227, 1.776, 0.312], [-4.614, 4.44, 0.312], [-6.152, 1.776, 0.312], [-1.538, 4.44, 0.312], [-3.076, 1.776, 0.312], [-13.841, -0.888, 2.199], [-10.765, -0.888, 2.199], [-12.303, 1.776, 2.199], [-7.69, -0.888, 2.199], [-9.227, 1.776, 2.199], [-4.614, 4.44, 2.199], [-6.152, 1.776, 2.199], [-1.538, 4.44, 2.199], [-3.076, 1.776, 2.199], [-1.538, 0.888, 2.83], [-12.303, -1.776, 2.83], [-13.841, 0.888, 2.83], [-9.227, -1.776, 2.83], [-10.765, 0.888, 2.83], [-6.152, 3.552, 2.83], [-7.69, 0.888, 2.83], [-3.076, 3.552, 2.83], [-4.614, 0.888, 2.83], [-1.577, 0.885, 4.749], [-12.342, -1.775, 4.706], [-13.876, 0.893, 4.72], [-9.283, -1.798, 4.718], [-10.785, 0.874, 4.731], [-6.178, 3.561, 4.705], [-7.721, 0.887, 4.707], [-3.095, 3.56, 4.78], [-4.635, 0.902, 4.728], [-13.88, -0.881, 5.327], [-10.819, -0.905, 5.356], [-12.329, 1.775, 5.304], [-7.745, -0.902, 5.289], [-9.248, 1.758, 5.366], [-4.658, 4.463, 5.366], [-6.188, 1.787, 5.321], [-1.549, 4.446, 5.412], [-3.11, 1.776, 5.4], [-4.72, 4.485, 7.263], [-6.222, 1.802, 7.176], [-7.802, -0.906, 7.116], [-12.33, 1.791, 7.15], [-13.896, -0.857, 7.186], [-9.257, 1.739, 7.287], [-3.149, 1.79, 7.343], [-1.524, 4.468, 7.38], [-10.867, -0.915, 7.266], [-6.375, 0.059, 7.82], [-4.75, 2.71, 7.857], [-12.404, 0.072, 7.836], [-7.713, 2.718, 7.871], [-10.807, 2.602, 7.852], [-1.562, 2.635, 7.938], [-3.148, -0.029, 7.963], [-9.304, -0.078, 7.871], [-13.733, -2.566, 7.877], [-7.292, 0.308, 9.509], [-4.898, 2.835, 9.675], [-13.242, -2.386, 9.746], [-1.145, 4.413, 9.904], [-3.277, 1.637, 10.032], [-11.41, -1.12, 9.793], [-9.001, 1.687, 9.834], [-6.266, -1.126, 10.43], [-11.882, 1.501, 10.234], [-6.193, 1.571, 10.596], [-0.6, 1.788, 10.333], [-3.678, 4.271, 10.516], [-8.837, -0.97, 10.374], [-4.881, 2.912, 12.485], [-13.204, -2.379, 12.346], [-2.134, 0.308, 12.257], [-10.406, 2.989, 12.138], [-2.117, 2.958, 12.448], [-7.688, 0.294, 12.416], [-13.179, 0.302, 12.267], [-10.44, 0.337, 12.387], [-7.644, 2.949, 12.556], [-4.904, 0.24, 12.61], [-9.102, -1.034, 14.398], [-6.312, 1.606, 14.498], [-0.756, 1.605, 14.362], [-11.834, 1.649, 14.339], [-3.508, 4.273, 14.457], [-11.84, -1.03, 14.321], [-9.096, 1.634, 14.396], [-3.51, 1.604, 14.449], [-0.747, 4.278, 14.358], [-6.312, -1.057, 14.498], [-10.49, 0.299, 16.291], [-7.734, 2.954, 16.361], [-2.139, 2.943, 16.327], [-13.231, -2.376, 16.284], [-4.924, 0.274, 16.375], [-10.49, 2.965, 16.512], [-7.731, 0.29, 16.545], [-2.152, 0.273, 16.53], [-13.23, 0.287, 16.483], [-4.938, 2.935, 16.558], [-9.121, -1.02, 18.44], [-6.352, 1.612, 18.452], [-0.78, 1.605, 18.411], [-11.869, 1.616, 18.409], [-3.567, 4.259, 18.437], [-11.867, -1.05, 18.626], [-9.119, 1.646, 18.648], [-3.573, 1.591, 18.632], [-0.788, 4.266, 18.617], [-6.356, -1.053, 18.656], [-10.499, 2.972, 20.584], [-7.737, 0.311, 20.563], [-2.183, 0.239, 20.513], [-13.254, 0.276, 20.519], [-4.991, 2.926, 20.56], [-13.236, -2.394, 20.55], [-10.502, 0.31, 20.559], [-4.973, 0.272, 20.534], [-2.197, 2.902, 20.515], [-7.738, 2.973, 20.601]]}}, {"contact_face": "(001)", "contact_strains_percent": [-1.7, -5.9], "area_angstrom2": 65.5, "formula": "C72Al47Si72Ti23", "electron_barrier_eV": 0.8, "hole_barrier_eV": 2.33, "interface_energy_J_per_m2": 1.63, "rough_electron_barrier_at_the_opposite_face_eV": 2.36, "k_mesh": [4, 4, 1], "largest_force_eV_per_angstrom": 0.044, "relaxation_settled": true, "thickest_mixed_layer_angstrom": 0.0, "contact_atoms": 70, "contact_atoms_over_3.6_angstrom_from_the_semiconductors": 54, "structure_from_the_learned_potential": {"lattice_angstrom": [[-6.152, 0.0, 0.0], [3.076, -10.655, 0.0], [-0.317, -3.156, 39.267]], "species": ["Ti", "Ti", "Al", "Al", "Ti", "Ti", "Al", "Ti", "Ti", "Al", "Al", "Al", "Al", "Al", "Al", "Al", "Al", "C", "C", "C", "C", "C", "C", "C", "C", "Si", "Si", "Si", "Si", "Si", "Si", "Si", "Si", "C", "C", "C", "C", "C", "C", "C", "C", "Si", "Si", "Si", "Si", "Si", "Si", "Si", "Si", "C", "C", "C", "C", "C", "C", "C", "C", "Si", "Si", "Si", "Si", "Si", "Si", "Si", "Si", "C", "C", "C", "C", "C", "C", "C", "C", "Si", "Si", "Si", "Si", "Si", "Si", "Si", "Si", "C", "C", "C", "C", "C", "C", "C", "C", "Si", "Si", "Si", "Si", "Si", "Si", "Si", "Si", "C", "C", "C", "C", "C", "C", "C", "C", "Si", "Si", "Si", "Si", "Si", "Si", "Si", "Si", "C", "C", "C", "C", "C", "C", "C", "C", "Si", "Si", "Si", "Si", "Si", "Si", "Si", "Si", "C", "C", "C", "C", "C", "C", "C", "C", "Si", "Si", "Si", "Si", "Si", "Si", "Si", "Si", "C", "C", "C", "C", "C", "C", "C", "C", "Si", "Si", "Si", "Si", "Si", "Si", "Si", "Si", "Ti", "Ti", "Al", "Ti", "Ti", "Ti", "Al", "Al", "Al", "Al", "Al", "Al", "Al", "Al", "Al", "Al", "Al", "Ti", "Ti", "Ti", "Ti", "Ti", "Ti", "Al", "Al", "Al", "Al", "Al", "Al", "Al", "Al", "Al", "Al", "Al", "Al", "Ti", "Ti", "Ti", "Ti", "Ti", "Ti", "Al", "Al", "Al", "Al", "Al", "Al", "Al", "Al", "Al", "Al", "Al", "Al"], "cartesian_positions_angstrom": [[-0.44, -8.799, -14.543], [2.013, -9.868, -14.541], [-4.876, -0.4, -14.414], [-2.773, -7.611, -14.406], [1.069, -6.391, -14.431], [-2.566, -1.622, -14.423], [-3.824, -4.007, -14.341], [-1.507, -5.258, -14.39], [0.014, -2.75, -14.386], [1.563, -8.171, -12.432], [-0.006, -10.497, -12.417], [-0.344, -0.46, -12.358], [-1.14, -7.55, -12.355], [0.226, -4.98, -12.339], [-1.709, -3.041, -12.334], [-3.193, -5.623, -12.326], [-4.452, -2.408, -12.32], [1.548, -8.004, -10.415], [-0.022, -0.044, -10.412], [-1.512, -7.95, -10.411], [-0.019, -10.643, -10.396], [0.013, -5.302, -10.357], [-1.559, -2.699, -10.353], [-3.093, -5.343, -10.344], [-4.604, -2.658, -10.338], [-3.059, -8.889, -9.86], [0.006, -8.872, -9.796], [-1.571, -0.908, -9.785], [-4.624, -0.884, -9.782], [1.529, -6.23, -9.776], [-1.533, -6.192, -9.769], [-0.0, -3.54, -9.756], [-3.092, -3.57, -9.751], [-3.066, -8.884, -7.922], [0.003, -8.877, -7.888], [-1.547, -0.893, -7.88], [-4.617, -0.884, -7.876], [1.534, -6.227, -7.872], [-1.534, -6.211, -7.868], [0.001, -3.549, -7.856], [-3.082, -3.561, -7.853], [1.544, -9.766, -7.272], [-3.073, -7.112, -7.264], [-1.536, -9.764, -7.262], [-0.003, -1.772, -7.247], [-0.0, -7.107, -7.247], [-3.083, -1.779, -7.246], [-4.618, -4.449, -7.239], [-1.538, -4.44, -7.237], [1.541, -9.766, -5.36], [0.0, -7.105, -5.346], [-1.538, -4.441, -5.339], [-1.537, -9.765, -5.355], [-3.075, -7.107, -5.355], [-4.615, -4.443, -5.34], [-0.001, -1.775, -5.346], [-3.077, -1.775, -5.345], [-3.075, -8.88, -4.732], [1.539, -6.22, -4.73], [-0.0, -3.552, -4.727], [0.002, -8.88, -4.733], [-1.538, -6.219, -4.73], [-3.077, -3.552, -4.727], [-4.615, -0.886, -4.73], [-1.538, -0.886, -4.731], [-3.076, -8.879, -2.836], [1.538, -6.215, -2.836], [0.0, -3.552, -2.836], [0.0, -8.879, -2.836], [-1.538, -6.215, -2.836], [-3.076, -3.552, -2.836], [-4.614, -0.888, -2.836], [-1.538, -0.888, -2.836], [-1.538, -7.991, -2.205], [-3.076, -5.327, -2.205], [-4.614, -2.664, -2.205], [1.538, -7.991, -2.205], [0.0, -5.327, -2.205], [-1.538, -2.664, -2.205], [-3.076, 0.0, -2.205], [0.0, 0.0, -2.205], [-1.538, -7.991, -0.312], [-3.076, -5.327, -0.312], [-4.614, -2.664, -0.312], [1.538, -7.991, -0.312], [0.0, -5.327, -0.312], [-1.538, -2.664, -0.312], [-3.076, 0.0, -0.312], [0.0, 0.0, -0.312], [-3.076, -8.879, 0.312], [1.538, -6.215, 0.312], [0.0, -3.552, 0.312], [0.0, -8.879, 0.312], [-1.538, -6.215, 0.312], [-3.076, -3.552, 0.312], [-4.614, -0.888, 0.312], [-1.538, -0.888, 0.312], [-3.076, -8.879, 2.199], [1.538, -6.215, 2.199], [0.0, -3.552, 2.199], [0.0, -8.879, 2.199], [-1.538, -6.215, 2.199], [-3.076, -3.552, 2.199], [-4.614, -0.888, 2.199], [-1.538, -0.888, 2.199], [1.538, -9.767, 2.83], [0.0, -7.103, 2.83], [-1.538, -4.44, 2.83], [-1.538, -9.767, 2.83], [-3.076, -7.103, 2.83], [-4.614, -4.44, 2.83], [0.0, -1.776, 2.83], [-3.076, -1.776, 2.83], [1.537, -9.764, 4.731], [0.001, -7.1, 4.739], [-1.537, -4.443, 4.731], [-1.538, -9.764, 4.725], [-3.075, -7.096, 4.734], [-4.612, -4.438, 4.732], [0.0, -1.778, 4.729], [-3.075, -1.779, 4.725], [-3.074, -8.873, 5.341], [1.538, -6.209, 5.356], [-0.002, -3.555, 5.346], [-0.003, -8.878, 5.349], [-1.537, -6.215, 5.36], [-3.071, -3.555, 5.346], [-4.61, -0.886, 5.334], [-1.541, -0.889, 5.339], [-4.608, -0.884, 7.224], [-3.074, -8.869, 7.234], [-1.544, -0.886, 7.234], [-0.004, -3.556, 7.247], [-3.066, -3.555, 7.248], [-0.007, -8.878, 7.252], [1.54, -6.204, 7.264], [-1.535, -6.217, 7.275], [-6.151, 0.005, 7.826], [-4.612, -2.662, 7.832], [1.536, -7.992, 7.858], [-1.534, -2.655, 7.862], [-3.077, 0.002, 7.87], [-3.069, -5.322, 7.89], [-1.542, -7.996, 7.892], [-0.001, -5.325, 7.893], [-3.078, -10.647, 9.702], [-4.615, -2.667, 9.709], [1.532, -7.992, 9.747], [-3.075, 0.001, 9.785], [-1.53, -2.651, 9.785], [-1.548, -7.996, 9.822], [-3.065, -5.319, 9.824], [-0.006, -5.329, 9.829], [-4.637, -0.902, 10.342], [-1.509, -0.867, 10.364], [-3.076, -3.518, 10.382], [1.546, -6.223, 10.384], [-3.104, -8.899, 10.393], [0.008, -3.53, 10.382], [0.013, -8.871, 10.428], [-1.543, -6.232, 10.455], [-3.156, -0.071, 12.24], [0.022, -5.333, 12.357], [-4.605, -2.795, 12.412], [-3.026, -5.133, 12.42], [-1.487, -2.522, 12.429], [-1.663, -8.242, 12.439], [-6.102, -0.059, 12.522], [1.708, -7.568, 12.583], [1.494, -5.358, 14.604], [0.446, -1.848, 14.622], [-0.982, -4.228, 14.62], [-2.234, -6.57, 14.621], [2.518, -8.972, 14.637], [0.079, -7.751, 14.645], [-1.945, -0.66, 14.65], [-3.243, -2.984, 14.662], [-1.207, -10.101, 14.657], [-0.293, -5.921, 16.709], [0.732, -9.504, 16.719], [-1.342, -2.406, 16.695], [-2.872, -4.856, 16.698], [-1.82, -8.36, 16.694], [-3.898, -1.271, 16.72], [1.999, -7.172, 16.656], [-0.043, -0.06, 16.661], [0.983, -3.604, 16.68], [-2.221, -6.558, 18.742], [-1.198, -10.096, 18.74], [-3.252, -3.013, 18.735], [-0.943, -4.222, 18.736], [0.089, -7.762, 18.74], [-1.968, -0.666, 18.739], [1.496, -5.394, 18.732], [2.522, -8.932, 18.729], [0.465, -1.833, 18.724], [-0.289, -5.95, 20.784], [0.739, -9.478, 20.773], [-1.311, -2.394, 20.758], [-2.872, -4.845, 20.776], [-1.844, -8.375, 20.786], [-3.9, -1.278, 20.757], [2.009, -7.162, 20.793], [-0.044, -0.05, 20.76], [0.982, -3.62, 20.761], [-2.225, -6.554, 22.849], [-1.19, -10.103, 22.791], [-3.254, -3.017, 22.755], [-0.945, -4.222, 22.793], [0.091, -7.769, 22.848], [-1.958, -0.654, 22.755], [1.482, -5.389, 22.845], [2.537, -8.936, 22.844], [0.47, -1.834, 22.785]]}, "structure_relaxed_in_r2scan": {"lattice_angstrom": [[-6.152, 0.0, 0.0], [3.076, -10.655, 0.0], [-0.306, -3.122, 39.351]], "species": ["Ti", "Ti", "Al", "Al", "Ti", "Ti", "Al", "Ti", "Ti", "Al", "Al", "Al", "Al", "Al", "Al", "Al", "Al", "C", "C", "C", "C", "C", "C", "C", "C", "Si", "Si", "Si", "Si", "Si", "Si", "Si", "Si", "C", "C", "C", "C", "C", "C", "C", "C", "Si", "Si", "Si", "Si", "Si", "Si", "Si", "Si", "C", "C", "C", "C", "C", "C", "C", "C", "Si", "Si", "Si", "Si", "Si", "Si", "Si", "Si", "C", "C", "C", "C", "C", "C", "C", "C", "Si", "Si", "Si", "Si", "Si", "Si", "Si", "Si", "C", "C", "C", "C", "C", "C", "C", "C", "Si", "Si", "Si", "Si", "Si", "Si", "Si", "Si", "C", "C", "C", "C", "C", "C", "C", "C", "Si", "Si", "Si", "Si", "Si", "Si", "Si", "Si", "C", "C", "C", "C", "C", "C", "C", "C", "Si", "Si", "Si", "Si", "Si", "Si", "Si", "Si", "C", "C", "C", "C", "C", "C", "C", "C", "Si", "Si", "Si", "Si", "Si", "Si", "Si", "Si", "C", "C", "C", "C", "C", "C", "C", "C", "Si", "Si", "Si", "Si", "Si", "Si", "Si", "Si", "Ti", "Ti", "Al", "Ti", "Ti", "Ti", "Al", "Al", "Al", "Al", "Al", "Al", "Al", "Al", "Al", "Al", "Al", "Ti", "Ti", "Ti", "Ti", "Ti", "Ti", "Al", "Al", "Al", "Al", "Al", "Al", "Al", "Al", "Al", "Al", "Al", "Al", "Ti", "Ti", "Ti", "Ti", "Ti", "Ti", "Al", "Al", "Al", "Al", "Al", "Al", "Al", "Al", "Al", "Al", "Al", "Al"], "cartesian_positions_angstrom": [[-0.433, -8.791, -14.544], [2.006, -9.878, -14.542], [-4.879, -0.406, -14.408], [-2.777, -7.614, -14.408], [1.075, -6.381, -14.446], [-2.581, -1.633, -14.442], [-3.826, -4.009, -14.361], [-1.503, -5.254, -14.411], [-0.002, -2.78, -14.412], [1.537, -8.165, -12.412], [0.023, -10.503, -12.399], [-0.305, -0.312, -12.322], [-1.17, -7.658, -12.324], [0.161, -5.055, -12.319], [-1.656, -2.934, -12.31], [-3.169, -5.616, -12.312], [-4.488, -2.404, -12.312], [1.541, -7.994, -10.413], [-0.005, -0.031, -10.389], [-1.527, -7.95, -10.395], [-0.009, -10.64, -10.397], [0.013, -5.301, -10.358], [-1.547, -2.686, -10.352], [-3.092, -5.33, -10.357], [-4.597, -2.656, -10.354], [-3.068, -8.88, -9.832], [0.004, -8.871, -9.788], [-1.558, -0.901, -9.772], [-4.61, -0.882, -9.771], [1.531, -6.222, -9.771], [-1.534, -6.189, -9.763], [0.007, -3.538, -9.753], [-3.082, -3.561, -9.752], [-3.069, -8.882, -7.908], [0.0, -8.875, -7.884], [-1.544, -0.891, -7.875], [-4.612, -0.884, -7.872], [1.534, -6.223, -7.87], [-1.536, -6.208, -7.867], [0.003, -3.546, -7.857], [-3.079, -3.557, -7.857], [1.541, -9.765, -7.265], [-3.075, -7.109, -7.26], [-1.537, -9.765, -7.258], [0.0, -1.772, -7.245], [-0.001, -7.105, -7.248], [-3.08, -1.779, -7.244], [-4.615, -4.445, -7.241], [-1.537, -4.438, -7.239], [1.54, -9.767, -5.356], [-0.001, -7.107, -5.347], [-1.538, -4.442, -5.341], [-1.538, -9.767, -5.352], [-3.075, -7.108, -5.354], [-4.614, -4.445, -5.342], [-0.0, -1.776, -5.345], [-3.077, -1.778, -5.344], [-3.075, -8.88, -4.733], [1.538, -6.22, -4.731], [0.0, -3.553, -4.728], [0.001, -8.88, -4.733], [-1.538, -6.218, -4.731], [-3.076, -3.554, -4.728], [-4.614, -0.887, -4.731], [-1.538, -0.887, -4.732], [-3.076, -8.879, -2.836], [1.538, -6.215, -2.836], [0.0, -3.552, -2.836], [0.0, -8.879, -2.836], [-1.538, -6.215, -2.836], [-3.076, -3.552, -2.836], [-4.614, -0.888, -2.836], [-1.538, -0.888, -2.836], [-1.538, -7.991, -2.205], [-3.076, -5.327, -2.205], [-4.614, -2.664, -2.205], [1.538, -7.991, -2.205], [0.0, -5.327, -2.205], [-1.538, -2.664, -2.205], [-3.076, 0.0, -2.205], [0.0, 0.0, -2.205], [-1.538, -7.991, -0.312], [-3.076, -5.327, -0.312], [-4.614, -2.664, -0.312], [1.538, -7.991, -0.312], [0.0, -5.327, -0.312], [-1.538, -2.664, -0.312], [-3.076, 0.0, -0.312], [0.0, 0.0, -0.312], [-3.076, -8.879, 0.312], [1.538, -6.215, 0.312], [0.0, -3.552, 0.312], [0.0, -8.879, 0.312], [-1.538, -6.215, 0.312], [-3.076, -3.552, 0.312], [-4.614, -0.888, 0.312], [-1.538, -0.888, 0.312], [-3.076, -8.879, 2.199], [1.538, -6.215, 2.199], [0.0, -3.552, 2.199], [0.0, -8.879, 2.199], [-1.538, -6.215, 2.199], [-3.076, -3.552, 2.199], [-4.614, -0.888, 2.199], [-1.538, -0.888, 2.199], [1.538, -9.767, 2.83], [0.0, -7.103, 2.83], [-1.538, -4.44, 2.83], [-1.538, -9.767, 2.83], [-3.076, -7.103, 2.83], [-4.614, -4.44, 2.83], [0.0, -1.776, 2.83], [-3.076, -1.776, 2.83], [1.534, -9.772, 4.73], [-0.002, -7.109, 4.741], [-1.541, -4.452, 4.732], [-1.54, -9.773, 4.724], [-3.077, -7.104, 4.735], [-4.616, -4.446, 4.734], [-0.005, -1.785, 4.73], [-3.08, -1.789, 4.724], [-3.076, -8.881, 5.339], [1.536, -6.216, 5.358], [-0.007, -3.563, 5.346], [-0.006, -8.888, 5.35], [-1.54, -6.223, 5.364], [-3.075, -3.563, 5.348], [-4.614, -0.895, 5.334], [-1.548, -0.897, 5.338], [-4.617, -0.899, 7.221], [-3.078, -8.883, 7.227], [-1.556, -0.9, 7.226], [-0.012, -3.571, 7.244], [-3.074, -3.568, 7.25], [-0.012, -8.894, 7.25], [1.536, -6.218, 7.265], [-1.541, -6.229, 7.281], [-6.164, -0.01, 7.817], [-4.623, -2.676, 7.835], [1.532, -8.007, 7.857], [-1.54, -2.666, 7.864], [-3.088, -0.013, 7.876], [-3.076, -5.334, 7.905], [-1.546, -8.011, 7.894], [-0.003, -5.339, 7.9], [-3.097, -10.669, 9.676], [-4.63, -2.683, 9.701], [1.536, -8.016, 9.734], [-3.09, -0.015, 9.792], [-1.53, -2.667, 9.778], [-1.55, -8.017, 9.816], [-3.069, -5.328, 9.838], [0.002, -5.351, 9.831], [-4.676, -0.924, 10.356], [-1.517, -0.887, 10.374], [-3.087, -3.51, 10.409], [1.546, -6.258, 10.402], [-3.106, -8.933, 10.404], [0.004, -3.557, 10.409], [0.014, -8.883, 10.443], [-1.54, -6.258, 10.466], [-3.229, -0.15, 12.224], [-0.023, -5.406, 12.388], [-4.627, -2.881, 12.452], [-2.998, -5.154, 12.386], [-1.492, -2.511, 12.437], [-1.649, -8.231, 12.419], [-6.115, -0.032, 12.574], [1.74, -7.558, 12.595], [1.529, -5.298, 14.585], [0.495, -1.785, 14.62], [-0.953, -4.184, 14.615], [-2.203, -6.536, 14.615], [2.538, -8.933, 14.652], [0.12, -7.723, 14.645], [-1.906, -0.602, 14.626], [-3.209, -2.923, 14.656], [-1.192, -10.056, 14.656], [-0.271, -5.883, 16.711], [0.748, -9.467, 16.741], [-1.325, -2.386, 16.69], [-2.849, -4.812, 16.712], [-1.799, -8.314, 16.701], [-3.875, -1.215, 16.734], [2.026, -7.131, 16.665], [-0.028, -0.023, 16.657], [1.002, -3.559, 16.677], [-2.2, -6.521, 18.766], [-1.174, -10.06, 18.761], [-3.23, -2.98, 18.757], [-0.93, -4.185, 18.764], [0.098, -7.721, 18.762], [-1.962, -0.64, 18.759], [1.511, -5.357, 18.753], [2.539, -8.898, 18.75], [0.479, -1.801, 18.746], [-0.271, -5.916, 20.828], [0.752, -9.446, 20.806], [-1.294, -2.366, 20.804], [-2.866, -4.812, 20.814], [-1.841, -8.34, 20.818], [-3.893, -1.244, 20.797], [2.018, -7.13, 20.82], [-0.032, -0.022, 20.799], [0.995, -3.586, 20.798], [-2.213, -6.526, 22.899], [-1.171, -10.068, 22.848], [-3.238, -2.983, 22.815], [-0.944, -4.195, 22.854], [0.098, -7.741, 22.896], [-1.952, -0.624, 22.813], [1.492, -5.354, 22.892], [2.544, -8.912, 22.887], [0.481, -1.802, 22.85]]}}], "notes_on_the_results": {"notes": ["the search could add or remove atoms at the chemical potentials given, as if from a reservoir, and the interface energy includes what that gained; had the two crystals been their only source, with pure elements left over, the same cells would give 1.82 J/m², or less if those elements reacted in turn"]}, "run_times": ["structure search with the learned potential PET-MAD, 3 runs (205 to 227 atoms): 1,184 to 1,850 s each on 16 vCPUs (AMD EPYC).", "r²SCAN relaxation in our DFT code, 2 runs (214 to 227 atoms): 152 to 629 s each on 16 vCPUs (AMD EPYC).", "r²SCAN single point in our DFT code (227 atoms): 851 s on 16 vCPUs (Intel Xeon).", "r²SCAN single point in our DFT code (214 atoms): 155 s on 16 vCPUs (Intel Xeon)."]}